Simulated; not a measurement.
{"formula": "TlRuH2F8", "space_group": "C2/m", "property": "magnetic ground state among collinear orders", "method": {"name": "r²SCAN+rVV10", "program": "dft", "known_error": "On insulators without a U in our tests, it told rightly whether a magnet has a net moment or is an antiferromagnet in 124 of 135, missed measured ordered moments by 0.4 μB on average, and gave an order to 9 of 22 that really have none. Its competing phases and elements may have used any of our builds. Put on one zero, their energies agreed within 0.13 meV per atom in nine of ten, but about one magnetic run in fifty ended in another state."}, "notes": ["The moments are spins alone, and a site's is that within a sphere whose radius is about 0.4 of its atom's shortest bond. That holds only a third to three quarters of a 4d or 5d ion's spin.", "A label such as F1 counts that element's sites, in the structure's order.", "The values with spin–orbit coupling rest on a further run, with no atom moved and the spins started along c. All the others leave it out.", "Without a U, the gap in r²SCAN+rVV10 of a compound with moments on an open d shell can be several times too narrow.", "The magnetic orders were compared without spin–orbit coupling, which is strong on Ru, and can change which is lowest."], "caution": "Some of these results are doubtful; see the notes after them.", "structure": {"cell": {"a": 8.357, "b": 5.37, "c": 7.677, "beta": 102.4}, "sites": [["Tl", "2a", 0, 0, 0], ["Ru", "2c", 0, 0, 0.5], ["H", "4i", 0.3152, 0, 0.7623], ["F", "4i", 0.2293, 0, 0.5431], ["F", "4i", 0.3257, 0, 0.8879], ["F", "8j", 0.0115, 0.2406, 0.6775]], "relaxed_in": "r²SCAN+rVV10", "starting_structure": "a calculated one from the Alexandria database"}, "values": {"magnetic_order": "antiferromagnetic", "kind_of_order_is_decided_in_this_method": true, "net_moment_μB_per_formula_unit": 0.0, "site_moments_μB": {"Ru": [1.6, -1.6], "F1": [0.1, -0.1], "F3": [0.12, -0.12]}, "with_spin_orbit": {"sizes_of_spin_moments_μB": {"Ru": 1.6}}, "without_it_on_the_same_k_points": {"sizes_of_spin_moments_μB": {"Ru": 1.6}}, "list_of_orders": [{"order": "the ground state's order (spins opposed in half of the Ru–Ru pairs at 4.97 Å and all at 7.69 Å)", "energy_meV_per_magnetic_atom": -6.2}, {"order": "spins opposed in all of the Ru–Ru pairs at 4.97 Å and all at 7.69 Å", "energy_meV_per_magnetic_atom": -5.1}, {"order": "spins opposed in none of the Ru–Ru pairs at 4.97 Å and all at 7.69 Å", "energy_meV_per_magnetic_atom": -3.6}, {"order": "spins opposed in half of the Ru–Ru pairs at 4.97 Å and none at 7.69 Å", "energy_meV_per_magnetic_atom": -2.7}, {"order": "parallel spins", "energy_meV_per_magnetic_atom": 0}]}, "ground_state": {"method": "r²SCAN+rVV10", "program": "dft", "energy_above_hull_meV_per_atom": 41}, "notes_on_the_results": {"notes": ["By their coarse meshes of k-points, the list's energies can be several meV off.", "The crystal's relaxation began in space group P-1 with 12 atoms in the primitive cell, and ended within 0.03 Å of the higher symmetry of space group C2/m.", "The crystal's strongest bonds, judged by their lengths, formed layers before its relaxation, and now form a three-dimensional network.", "Spins are opposed in half of the Ru–Ru pairs at 4.97 Å and in all at 5.37 Å. The spins form alternating (1 1 −1) layers, 4.1 Å apart.", "This is the lowest state found from 11 collinear starts. The list's distances and energies, per Ru, are from rougher runs with fewer k-points, on the structure relaxed from parallel spins. With the two compared states relaxed and with the full k-points, this state lies 6.3 meV per Ru below parallel spins. The list leaves out further states, from −1.6 up."]}}